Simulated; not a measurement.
{"formula": "Ca5Ag2Cd", "space_group": "I4/mcm", "property": "orbital make-up of the electronic states", "method": {"name": "r²SCAN, with Löwdin's projections of the states", "program": "our DFT code", "known_error": "In our tests on 61 crystals, our DFT code and VASP agreed within 0.05 eV on a centre and 1 point on a share nine times in ten, but another choice of orbitals often changes a share by 10 to 60% of itself, and typically moves a centre by 0.1 eV, or by 0.3 for an early metal's d and 0.7 for a metal's p."}, "notes": ["Our DFT code projects the states on free atoms' orbitals, made orthogonal by Löwdin's method, and our own script averages over energy, so counts and shares are approximate.", "A shell's centre is the mean energy of the middle 80% of its filled states, over all its element's atoms, and its marks are the means around their 10% and 90% points. Its count includes its share of the bonds, so a formally empty shell has one too.", "In our tests against measurement (in arXiv:1505.05245 and arXiv:2007.11150), r²SCAN put the d states of Zn and Cd 1.6 to 3.2 eV too high.", "Energies are from the Fermi level, and states are counted down to −12 eV, or −17 for Cd 4d. A shell may have gaps between its marks, so its centre is a mean and needn't be a level. Weight in a distant band can pull a mark far out, and the centre too.", "Densities of states are of both spins, and are converged to about 5%, except beside narrow peaks and in dips. Those at the Fermi level are averaged over about 0.1 eV, so beside a steep edge they take in its tail.", "The empty d shell of Ca is projected on for the shares, and not for the counts.", "The d shell of Ca is wide enough to take in part of the neighbours' states, so its weight at the Fermi level can be too high."], "caution": "Some of these results are doubtful; see the notes after them.", "values": {"filled_shells": {"Ag 4d": {"electrons_per_atom": 9.9, "centre_eV": -5.16, "lower_mark_eV": -5.6, "upper_mark_eV": -4.8}, "Cd 4d": {"electrons_per_atom": 10.0, "centre_eV": -8.84, "lower_mark_eV": -8.9, "upper_mark_eV": -8.8}}, "states_at_the_fermi_level_per_eV_per_atom": 0.67, "mean_states_per_eV_per_atom_in_ranges_from_the_fermi_level": {"−1.5 to 0 eV": 0.51, "−0.3 to 0 eV": 0.64, "0 to 0.3 eV": 0.63, "0 to 1.5 eV": 0.86}, "shares_at_the_fermi_level_percent": {"Ca 3d": 55, "Ag 4d": 1, "the rest": 44}, "states_at_the_fermi_level_per_eV_per_atom_of_its_element": {"Ca 3d": 0.59, "Ag 4d": 0.025, "Cd 4d": 0.006}}, "structure": {"cell": {"a": 8.097, "c": 14.843}, "sites": [["Ca", "4c", 0, 0, 0], ["Ca", "16l", 0.1681, 0.6681, 0.143], ["Ag", "8h", 0.3756, 0.8756, 0], ["Cd", "4a", 0, 0, 0.25]], "relaxed_in": "r²SCAN", "starting_structure": "a calculated one from the Materials Cloud three-dimensional crystals database, as copied in the data set Massive Atomic Diversity"}, "ground_state": {"method": "r²SCAN", "program": "our DFT code", "energy_above_hull_meV_per_atom": 0, "magnetic_order": "none"}, "notes_on_the_results": {"notes": ["Within 1.5 eV of the Fermi level the density of states, per eV and atom and averaged over about 0.1 eV, is highest (1.44) at +1.05 eV. It stays above half of that from +0.33 to +1.28 eV. Within 1.5 eV of the Fermi level it is lowest (0.29) at +1.40 eV.", "The rest of the states lies in shells that aren't named, such as most elements' outer s, or in no orbital, as between the atoms. At the Fermi level it is so large that the named shells are a poor description. Most metals' empty p shells aren't projected on, so their neighbours' counts and shares take in part of that weight."]}, "run_times": {"this_property": ["Our DFT code, r²SCAN single point with density of states, 2 runs (16 atoms, 5×5×5 k-mesh, 10×10×10 k-mesh for the density of states): 41 to 43 s each on 16 vCPUs (AMD EPYC).", "Of these, the runs added for the analysis of the shells (methods run: r²SCAN) used 11 vCPU-minutes.", "Of these, the runs added for the analysis of the Fermi level (methods run: r²SCAN) used 11 vCPU-minutes.", "A calculation may also rest on runs that weren't added for it."]}}